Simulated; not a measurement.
{"material": "amorphous Al₆₁P₂₈Si₁₁ oxide", "family": "silicate glasses and oxynitrides", "design": {"base": "Al", "second": "Si", "second_percent": 11, "third": "P", "third_percent": 28, "fourth": null, "fourth_percent": 0, "nitrogen": 0}, "nominal_atomic_percent": {"Al": 21.52, "O": 64.73, "P": 9.88, "Si": 3.88}, "method": "One cell of this glass, which learned potentials quenched from the melt and DFT then relaxed. One cell's values scatter about the glass's. Springs kept the hot anions from pairing. So fast a quench leaves more disorder than a real glass has, and the composition may really crystallise or unmix. VASP then calculated the cells in r²SCAN+rVV10 at one k-point, without spin. A cell counts as relaxed if no force is over 0.15 eV/Å. A learned potential proposes how the ions follow a strain or a field, and directions in which it slides are pinned. That can leave one cell's modulus a fifth too high. The moduli are Voigt's averages, an upper bound. Neighbours are counted within 1.32 times the cation's usual distance to its three nearest anions, and their means are over the cations. The mean bond length averages each kind of bond's median. The formation energy is from the elements' crystals and molecules, whose runs had their own cutoff and k-meshes, with no correction. The electrons' responses are plain r²SCAN's. The spectrum is of independent electrons on a finer mesh, with the empty bands raised by HSE06's shift. Tauc's line is fitted where α is 30,000 to 200,000 per cm, and no gap is given where it ends well below the cells' lowest transitions. The index is at 633 nm, from ε∞ in a finite field, with that spectrum's dispersion.", "check_against_measurements": {"summary": "Against measurements on dense films and bulk glasses of oxides and oxynitrides, this method's mean error, and its root-mean-square error in a change, were: density 1% low and 5% (45 cases); Young's modulus 18% low and 21% (29 cases); index 1% high and 3% (34 cases); dielectric constant κ 3% low and 37% (76 cases); Tauc gap 13% low and 23% (31 cases, and 1 with no value). Over amorphous materials of all sorts, they were 1% high and 2% for 50 bond lengths, and 1% high and 13% for 53 coordination numbers. No formation energy or thermal conductivity was compared.", "properties": {"density": {"bar": "met", "least_change_taken_as_resolved": "12%"}, "Young's modulus": {"bar": "missed, with an error in a change of 21% (23% among films), against a bar of 11% and 64% for predicting no change", "least_change_taken_as_resolved": "26%"}, "refractive index": {"bar": "missed, with an error in a change of 4.1% among films, against a bar of 3.5% and 19% for predicting no change", "least_change_taken_as_resolved": "7%"}, "dielectric constant κ": {"bar": "missed, with an error in a change of 37% (45% among films), against a bar of 15% and 90% for predicting no change", "least_change_taken_as_resolved": "57%"}, "Tauc gap": {"bar": "missed, with an error in a change of 23%, against a bar of 9% and 39% for predicting no change", "least_change_taken_as_resolved": "26%"}, "mean bond length": {"bar": "missed, with an error in a change of 2.7% among films, against a bar of 2% and 22% for predicting no change", "least_change_taken_as_resolved": "4%"}, "mean coordination number": {"bar": "missed, with an error in a change of 13% (15% among films), against a bar of 10% and 69% for predicting no change", "least_change_taken_as_resolved": "17%"}}}, "atoms_in_the_cell": {"Al": 22, "O": 66, "P": 10, "Si": 4}, "density_g_per_cm3": 2.809, "youngs_modulus_gpa": 107.354, "mean_coordination": 4.278, "mean_bond_length_angstrom": 1.712, "formation_energy_ev_per_atom": -2.92, "static_dielectric_constant": 5.819, "refractive_index": 1.582, "tauc_gap_ev": 6.391, "bulk_modulus_gpa": 69.423, "shear_modulus_gpa": 43.209, "electronic_dielectric_constant": 2.471, "hse06_gap_between_levels_at_gamma_ev": 5.755, "failures": [], "structure_from_the_learned_potential": {"cubic_cell_side_angstrom": 10.695, "positions_angstrom": {"Al": [[1.651, 4.761, 7.705], [9.881, 1.633, 0.272], [7.446, 8.352, 9.708], [8.066, 1.31, 2.891], [5.232, 4.889, 3.046], [4.253, 7.904, 10.009], [9.431, 3.378, 8.37], [2.975, 4.168, 5.398], [1.839, 1.988, 6.091], [6.216, 6.875, 1.241], [2.593, 10.226, 3.293], [9.862, 3.765, 2.541], [6.083, 4.711, 5.541], [3.742, 5.167, 0.667], [10.184, 9.05, 10.633], [6.497, 7.59, 4.296], [9.356, 7.233, 5.485], [7.797, 9.106, 1.941], [4.558, 5.888, 8.058], [5.352, 2.351, 1.48], [6.88, 2.253, 9.338], [8.095, 10.113, 4.793]], "O": [[2.07, 4.721, 0.348], [4.59, 4.258, 4.668], [6.734, 3.148, 0.291], [10.099, 8.151, 6.797], [1.763, 0.363, 6.857], [7.011, 5.651, 0.241], [1.646, 0.854, 2.758], [8.182, 8.283, 4.737], [1.909, 6.89, 2.632], [9.4, 2.805, 6.653], [6.005, 9.869, 7.657], [5.807, 7.837, 5.95], [8.286, 10.195, 6.535], [8.526, 8.539, 0.409], [6.359, 10.319, 4.504], [6.032, 0.74, 10.044], [0.345, 4.101, 8.879], [2.658, 3.432, 8.937], [5.018, 8.473, 3.598], [5.353, 3.096, 8.704], [6.455, 1.779, 2.629], [8.485, 5.951, 6.278], [0.813, 3.156, 2.801], [3.832, 9.68, 6.449], [0.521, 1.573, 4.862], [2.482, 9.168, 1.965], [8.578, 10.27, 3.021], [8.025, 9.861, 8.97], [7.618, 7.16, 8.5], [1.983, 9.558, 4.836], [10.592, 5.422, 2.73], [2.781, 7.428, 0.304], [4.459, 7.755, 8.167], [1.407, 3.686, 6.37], [0.744, 2.389, 0.078], [4.393, 3.807, 1.748], [4.213, 0.126, 3.367], [6.882, 4.42, 2.386], [8.145, 4.522, 8.483], [0.177, 6.998, 4.567], [7.198, 7.559, 2.506], [8.966, 4.358, 1.037], [7.218, 1.322, 7.815], [5.94, 8.008, 10.6], [9.276, 2.084, 1.919], [4.329, 5.911, 9.803], [9.193, 3.68, 4.234], [3.29, 5.242, 7.03], [6.186, 9.945, 1.976], [8.412, 1.412, 4.704], [1.981, 5.27, 4.344], [4.132, 1.272, 0.736], [0.43, 8.04, 1.038], [6.273, 5.873, 4.266], [0.184, 8.434, 9.118], [1.814, 8.594, 7.209], [7.175, 3.367, 5.659], [3.541, 2.417, 6.73], [10.177, 10.678, 0.208], [3.747, 1.035, 8.962], [6.063, 5.438, 7.199], [0.932, 6.406, 7.822], [8.822, 2.254, 9.608], [4.08, 9.707, 10.196], [4.713, 6.191, 1.848], [2.629, 2.512, 4.419]], "P": [[0.927, 6.062, 3.613], [2.307, 9.766, 6.303], [5.439, 9.922, 3.331], [7.435, 10.528, 7.731], [8.581, 2.844, 5.354], [4.527, 0.457, 10.196], [0.503, 7.851, 7.772], [7.455, 4.392, 0.975], [1.336, 2.045, 3.644], [1.871, 7.907, 1.436]], "Si": [[5.074, 8.734, 6.976], [1.433, 3.608, 10.097], [3.927, 2.522, 8.283], [7.667, 5.811, 7.664]]}}, "structure_relaxed_by_dft": {"cubic_cell_side_angstrom": 10.698, "positions_angstrom": {"Al": [[1.641, 4.773, 7.705], [9.879, 1.633, 0.28], [7.454, 8.347, 9.711], [8.068, 1.307, 2.896], [5.23, 4.888, 3.051], [4.26, 7.907, 10.014], [9.429, 3.372, 8.375], [2.962, 4.175, 5.399], [1.833, 1.992, 6.094], [6.222, 6.874, 1.24], [2.602, 10.24, 3.285], [9.855, 3.768, 2.549], [6.075, 4.71, 5.545], [3.742, 5.176, 0.666], [10.194, 9.052, 10.631], [6.509, 7.585, 4.295], [9.357, 7.234, 5.487], [7.816, 9.104, 1.939], [4.555, 5.893, 8.062], [5.354, 2.355, 1.479], [6.881, 2.25, 9.342], [8.103, 10.116, 4.799]], "O": [[2.07, 4.734, 0.344], [4.58, 4.263, 4.671], [6.728, 3.147, 0.29], [10.099, 8.135, 6.808], [1.779, 0.361, 6.849], [7.013, 5.647, 0.242], [1.656, 0.866, 2.752], [8.185, 8.287, 4.741], [1.9, 6.883, 2.625], [9.388, 2.805, 6.657], [6.007, 9.876, 7.65], [5.819, 7.835, 5.948], [8.287, 10.201, 6.538], [8.538, 8.534, 0.403], [6.369, 10.333, 4.501], [6.033, 0.736, 10.047], [0.34, 4.1, 8.877], [2.653, 3.428, 8.943], [5.035, 8.48, 3.604], [5.354, 3.09, 8.711], [6.46, 1.78, 2.624], [8.489, 5.948, 6.279], [0.8, 3.155, 2.804], [3.835, 9.67, 6.449], [0.52, 1.573, 4.855], [2.48, 9.163, 1.978], [8.583, 10.27, 3.026], [8.02, 9.855, 8.969], [7.619, 7.157, 8.505], [1.999, 9.57, 4.826], [10.592, 5.422, 2.727], [2.795, 7.428, 0.316], [4.468, 7.756, 8.172], [1.396, 3.691, 6.372], [0.736, 2.387, 0.074], [4.391, 3.813, 1.739], [4.227, 0.121, 3.357], [6.874, 4.422, 2.382], [8.142, 4.515, 8.484], [0.166, 7.006, 4.555], [7.206, 7.559, 2.501], [8.96, 4.35, 1.042], [7.224, 1.317, 7.826], [5.95, 8.005, 10.601], [9.275, 2.085, 1.924], [4.334, 5.912, 9.808], [9.191, 3.683, 4.241], [3.284, 5.245, 7.034], [6.203, 9.943, 1.978], [8.409, 1.418, 4.711], [1.962, 5.274, 4.349], [4.138, 1.271, 0.734], [0.442, 8.051, 1.03], [6.277, 5.868, 4.266], [0.209, 8.47, 9.113], [1.807, 8.594, 7.185], [7.171, 3.372, 5.66], [3.529, 2.425, 6.732], [10.16, 10.678, 0.227], [3.75, 1.032, 8.967], [6.059, 5.436, 7.201], [0.939, 6.419, 7.853], [8.818, 2.252, 9.62], [4.09, 9.706, 10.204], [4.721, 6.194, 1.852], [2.621, 2.523, 4.417]], "P": [[0.918, 6.066, 3.609], [2.317, 9.769, 6.295], [5.455, 9.927, 3.332], [7.435, 10.528, 7.733], [8.574, 2.848, 5.357], [4.53, 0.453, 10.198], [0.509, 7.861, 7.775], [7.45, 4.388, 0.975], [1.335, 2.049, 3.64], [1.878, 7.907, 1.438]], "Si": [[5.083, 8.732, 6.975], [1.427, 3.614, 10.103], [3.923, 2.522, 8.286], [7.663, 5.807, 7.665]]}}, "run_times": ["melt and quench on the learned potential PET-MAD-S 1.6 (with VASP's single points, to correct its pressure), 6 runs (102 atoms): 5,855 to 8,003 s each on 4 vCPUs (AMD EPYC).", "r²SCAN+rVV10 relaxation in VASP, 6 runs (102 atoms): 224 to 641 s each on 16 vCPUs (AMD EPYC, Intel Xeon).", "r²SCAN response to a field in VASP, 4 runs (102 atoms): 744 to 1,490 s each on 16 vCPUs (AMD EPYC, Intel Xeon).", "r²SCAN+rVV10 force constants in VASP, 4 runs (102 atoms): 336 to 764 s each on 16 vCPUs (AMD EPYC, Intel Xeon).", "r²SCAN+rVV10 elastic constants in VASP, 6 runs (102 atoms): 665 to 1,051 s each on 16 vCPUs (AMD EPYC).", "HSE06 levels in VASP, 4 runs (102 atoms): 80 to 188 s each on 16 vCPUs (AMD EPYC, Intel Xeon).", "r²SCAN optical spectrum in VASP, 4 runs (102 atoms): 471 to 598 s each on 16 vCPUs (AMD EPYC, Intel Xeon).", "r²SCAN response to a field in VASP (again, by damped steps, as the Born charges had missed their sum rule) (102 atoms): 1,397 s on 16 vCPUs (AMD EPYC)."]}